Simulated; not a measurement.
{"step": "MoO(H2O)N* → MoON* + H2O*", "face": "β-Mo₂N(001)", "about": "Part of a network of reactions for the thermal atomic layer deposition of Mo2N on itself. The slab was cut from the crystal at rev-vdW-DF2's lattice (a = 4.244, c = 7.987 Å), and is 10.3 Å thick, with its lowest 67% of atoms held and Mo and N outermost. In rev-vdW-DF2 it had the lowest surface energy of 12 endings with the film's own formula, of 8 low-index faces that aren't polar, each in its smallest cell. In rev-vdW-DF2's tests of this slab with Cl, CO and an adatom, a finer k-mesh than the energies' moved an energy of adsorption by up to 0.03 eV (1.3%), a wider cell (where the site was the same) by 0.01 eV (0.4%), and more held layers by 0.01 eV (0.6%), where the percentages are of those energies' mean size. In rev-vdW-DF2 3.5% of the bulk crystal's phonon modes are imaginary, down to 125i cm⁻¹, so it may distort, though this slab didn't. By that functional's static energies this ending would take up more N wherever the film is stable, so a lone fragment here binds to a face that would probably be partly covered. Vibrations are taken on a rigid slab, so by the reduced mass the stretch of a bond to one of its N, other than H's, can be a quarter or more too low. The film is taken to be this form of the crystal, though it may grow in another, or be amorphous.", "method": "Plane-wave PAW DFT in our DFT code. rev-vdW-DF2 made the structures and vibrations, from starts that learned potentials proposed, and r²SCAN+rVV10, optB88-vdW and RPBE are single points on those structures. optB88-vdW is close kin to rev-vdW-DF2, so their agreement shows little, and RPBE has no dispersion, so it binds large fragments too weakly. A star marks what is adsorbed. Each fragment is alone in its cell on a clean face, where a film that grows is crowded and rough. Energies are electronic, with no zero-point energy unless they say so. The slab is Mo72N36, with its lowest 72 atoms held, in a cell of 1.08 nm² by 27.5 Å, with a dipole correction. Its k-mesh is 2×2 shifted for structures and 3×3 shifted for energies, which are extrapolated from a Gaussian smearing of 0.2 eV. Each energy had a search for lower electronic states. rev-vdW-DF2's also tested for a magnet, and the other methods have spin only where it found one. Wavenumbers are with the slab held still, so by the reduced mass the stretch of a bond to one of its atoms is too low, by up to about half where that atom is much the lighter. Reactants and products are each at their lowest found, and apart, from runs that aren't among those timed here. Atoms count as bonded within 1.22 times the sum of their covalent radii plus 0.1 Å, and hollows of different stacking aren't told apart.", "search": "The learned potential PET-MAD began 18 scans and 40 guesses with the bonds half made, and refined the lowest, which it also tried at 24 other places. Another learned potential climbed from 32 copies of the lowest tops. DFT tried 4 of the lowest paths, and a lower one may exist. Moves between sites and conformers are taken to be faster than the step. One calculator jumped between all these structures, which is the likely cause of any warning on its trajectory's energy.", "known_errors": ["Against 15 barriers of small molecules on Ru, Rh, Ir and NiAl, derived from measurements (three are those of functionals that match molecular beams, one of them RPBE), the mean absolute error was 0.41 eV (46% of the mean size) in rev-vdW-DF2, 0.50 (55%) in r²SCAN+rVV10, 0.35 (39%) in optB88-vdW and 0.16 (18%) in RPBE. On average rev-vdW-DF2 put the 7 from the gas 0.56 eV (77%) too low, the 5 splittings on the surface 0.29 eV (31%) too low and the 3 recombinations 0.28 eV (22%) too high. In rev-vdW-DF2, 29 differences between them of over 0.2 eV (0.87 on average) were 58% off, and 86% had the right sign. So rev-vdW-DF2 missed our pass mark (0.2 eV and 25%, with differences under 50% off and 85% right in sign). RPBE met it. Trends between faces are barely tested. No measured case had a halogen, a precursor or a large ligand, or was on Mo or a silicide.", "In all 26 whole reactions that were checked against tabulated enthalpies (of metal halides, carbonyls and RuO₄), all four methods put the way from the gaseous precursor to the film too far uphill, by a mean 1.6 to 1.9 eV a molecule (47% to 57% of the mean size). Their spread doesn't show this error, and how it's shared among the steps is unknown.", "A random 162 steps were searched again on PET-MAD alone, about three times as hard and from another seed. In rev-vdW-DF2 its top was over 0.1 eV lower (about 14% of a typical barrier) in 24, and that much higher in 11. Only 10 of the lower ones were converged saddles that lead to the products, and those were at most 0.5 eV lower.", "As a test of the program alone, VASP made r²SCAN+rVV10 single points on the same structures for 1099 steps of smaller fragments without spin. Its barriers differed from our DFT code's by a mean 0.004 eV (0.6% of their mean size), and by at most 0.03."], "outcome": "The top is a saddle that was converged on DFT's forces, with a negative curvature along its mode. DFT relaxations from its two sides gave the structures before and after it. Those could stop at 0.05 eV/Å, so either may be a shelf and no true minimum.", "top_above_the_reactants_eV": {"rev-vdW-DF2": 0.58, "r²SCAN+rVV10": 0.6, "optB88-vdW": 0.56, "RPBE": 0.51, "range": "0.09 eV, 16% of their mean size (0.04 eV without RPBE)"}, "reaction_energy_eV": {"rev-vdW-DF2": 0.2, "r²SCAN+rVV10": 0.17, "optB88-vdW": 0.19, "RPBE": 0.24, "range": "0.07 eV, 35% of their mean size (0.03 eV without RPBE)", "signs": "agree"}, "rates": {"about": "By transition-state theory, at kT/h over the highest in free energy of the top and the two sides, with no tunnelling, diffusion or count of equivalent paths. Where two fragments meet, a constant is per site, and is to be multiplied by both coverages. The adsorbate's atoms vibrate harmonically on a rigid slab, with imaginary modes and those under 50 cm⁻¹ raised to that, which understates the entropy of what is loosely bound.", "°C": [200, 300, 400], "forward": {"rev-vdW-DF2_zero_point_change_to_the_top_eV": -0.04, "rev-vdW-DF2_prefactor_over_the_top_at_300_°C_per_s": "6.9e+12", "log10_rate_constant_per_s": {"rev-vdW-DF2": [7.0, 8.1, 8.8], "r²SCAN+rVV10": [6.8, 7.9, 8.6], "optB88-vdW": [7.2, 8.2, 8.9], "RPBE": [7.7, 8.6, 9.3], "range": [0.9, 0.7, 0.7], "range_without_RPBE": [0.4, 0.3, 0.3]}}, "backward": {"rev-vdW-DF2_zero_point_change_to_the_top_eV": -0.04, "rev-vdW-DF2_prefactor_over_the_top_at_300_°C_per_s": "4.9e+12", "log10_rate_constant_per_s": {"rev-vdW-DF2": [9.1, 9.7, 10.2], "r²SCAN+rVV10": [8.5, 9.3, 9.8], "optB88-vdW": [9.2, 9.8, 10.3], "RPBE": [10.2, 10.6, 11.0], "range": [1.7, 1.3, 1.2], "range_without_RPBE": [0.7, 0.5, 0.5]}}}, "in_rev-vdW-DF2": {"apart": {"MoO(H2O)N*": "Mo to 4 Mo; N to 2 Mo; O to 1 Mo", "MoON*": "Mo to 4 Mo; N to 2 Mo; O to 1 Mo", "H2O*": "O to 1 Mo"}, "along_the_path": {"before": {"eV_against_the_top_on_the_structures_mesh": -0.59, "parting_Mo1–O3_Å": 2.22, "bonded": "Mo to 4 Mo; N to 2 Mo; O to 1 Mo"}, "top": {"eV_against_the_top_on_the_structures_mesh": 0.0, "parting_Mo1–O3_Å": 2.84, "bonded": "Mo to 4 Mo; N to 2 Mo; O to 1 Mo"}, "after": {"eV_against_the_top_on_the_structures_mesh": -0.5, "parting_Mo1–O3_Å": 3.85, "bonded": "Mo to 4 Mo; N to 2 Mo; O to 1 Mo (×2)"}}, "at_the_top": {"bonds_to_the_slab_Å": {"Mo1–Mo(s)": [2.51, 2.71, 3.06, 3.4], "N2–Mo(s)": [2.08, 2.1], "O6–Mo(s)": [2.02]}, "own_bonds_Å": {"Mo1–N2": 1.83, "O3–H4": 0.98, "O3–H5": 0.99, "Mo1–O6": 1.85}, "bader_charge_e": -1.07, "bader_charges_e": {"Mo1": 1.19, "N2": -1.18, "O3": -1.17, "H4": 0.54, "H5": 0.52, "O6": -0.98}, "work_function_eV": {"clean": 4.15, "with_it": 3.85}, "d_band_centre_of_the_bonded_atoms_when_clean_eV": -0.3, "largest_move_of_a_slab_atom_Å": 0.29, "wavenumbers_cm-1": "135i 84 110 127 135 171 220 240 321 397 415 443 467 673 745 1501 3349 3588", "structure_Å": "Mo1 0.00 0.00 1.72; N2 -1.75 -0.29 1.29; O3 2.47 1.21 2.42; H4 2.88 1.42 3.28; H5 2.19 2.07 2.02; O6 0.96 -1.58 1.81; Mo(s) 0.77 1.19 -0.34; Mo(s) -2.23 -1.65 -0.24; Mo(s) 0.70 -1.79 -0.17; Mo(s) -2.10 1.14 -0.19"}}, "run_times": ["a search for a fragment's poses with the learned potential PET-MAD (114 atoms): 899 s on 16 vCPUs (AMD EPYC).", "a search for a step's saddles with the learned potential PET-MAD (114 atoms): 2,100 s on 16 vCPUs (AMD EPYC).", "rev-vdW-DF2 search for a saddle and its ends in our DFT code, with the learned potential PET-MAD choosing the steps, 2 runs (114 atoms): 1,467 to 3,432 s each on 16 vCPUs (AMD EPYC, Intel Xeon).", "rev-vdW-DF2 relaxation of a slab in our DFT code (108 atoms): 56 s on 16 vCPUs (AMD EPYC).", "rev-vdW-DF2 single point on a slab in our DFT code, with a search for lower electronic states, 3 runs (108 to 114 atoms): 31 to 1,487 s each on 16 vCPUs (AMD EPYC, Intel Xeon).", "r²SCAN+rVV10 single point on a slab in our DFT code, with a search for lower electronic states, 2 runs (108 to 114 atoms): 227 to 1,063 s each on 16 vCPUs (AMD EPYC, Intel Xeon).", "optB88-vdW single point on a slab in our DFT code, with a search for lower electronic states, 2 runs (108 to 114 atoms): 95 to 134 s each on 16 vCPUs (Intel Xeon).", "RPBE single point on a slab in our DFT code, with a search for lower electronic states, 2 runs (108 to 114 atoms): 50 to 122 s each on 16 vCPUs (AMD EPYC, Intel Xeon).", "searches for saddles and their ends with a learned potential, and not DFT (114 atoms): 41 s on one shared H100.", "rev-vdW-DF2 force constants of an adsorbate by finite differences in our DFT code (114 atoms): 662 s on 16 vCPUs (AMD EPYC)."]}